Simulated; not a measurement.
{"formula": "KScSn2Br8", "space_group": "P2/m", "property": "Mössbauer parameters", "of": {"nucleus": "119Sn"}, "method": {"name": "r²SCAN+rVV10", "program": "dft", "known_error": "In our tests its isomer shifts missed 27 measured ones by 0.12 mm/s on average, and its splittings were typically a quarter off, and too large for tin(II)."}, "notes": ["The parameters are for atoms at rest. Velocities are for the γ ray of 23.87 keV. The splitting has the sign of eQVzz, for the excited level's tabulated quadrupole moment Q of −132 mb (Stone, IAEA, INDC(NDS)-0833, 2021).", "The isomer shift is against CaSnO₃ or SnO₂, from the density at the nucleus by a straight line that is fitted to the measured shifts of 27 sites. How well it ranks similar crystals hasn't been tested.", "Spin–orbit coupling is left out, which can move the gradients at and beside Sn. In our tests it moved some heavy elements' by next to nothing, and Bi's in Bi₂Se₃ by over half.", "The remaining notes are on the crystal's structure and ground state.", "The gap of a halide in r²SCAN+rVV10 is typically 25 to 35% too narrow, by our tests."], "values": {"sites": {"Sn": {"isomer_shift_mm_per_s": 4.17, "quadrupole_splitting_mm_per_s": 0.31, "Vzz_1e21_V_per_m2": -3.63, "asymmetry": 0.31, "Vzz_axis": "along b"}}}, "structure": {"cell": {"a": 6.582, "b": 8.723, "c": 6.998, "beta": 91.5}, "sites": [["K", "1a", 0, 0, 0], ["Sc", "1b", 0, 0.5, 0], ["Sn", "2l", 0.5, 0.2546, 0.5], ["Br", "2m", 0.2635, 0, 0.628], ["Br", "2n", 0.2145, 0.5, 0.6818], ["Br", "4o", 0.2467, 0.2859, 0.144]], "relaxed_in": "r²SCAN+rVV10", "starting_structure": "a calculated one from the Alexandria database"}, "ground_state": {"method": "r²SCAN+rVV10", "program": "dft", "energy_above_hull_meV_per_atom": 71, "magnetic_order": "none"}, "notes_on_the_results": {"notes": ["By Löwdin's projections, Sn's valence shell holds 1.95 s and 1.40 p electrons, of which the p orbital along the axis of Vzz holds 0.49 electrons, and the two across it 0.46 each on average. These counts move charge from anions to cations, so they compare only between sites with like neighbours, and to about 0.03 electron. In our tests an imbalance of under 0.2 electron followed the gradient poorly. In a few test crystals an s electron was worth about +3.6 mm/s of shift, and a p electron −0.4."]}, "run_times": {"this_property": ["r²SCAN+rVV10 single point with electric field gradients (12 atoms, 96 k-points): 5 s on 16 vCPUs (AMD EPYC).", "r²SCAN+rVV10 single point (12 atoms, 96 k-points): 16 s on 16 vCPUs (Intel Xeon).", "Together these used 5.6 vCPU-minutes."]}}